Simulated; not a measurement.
{"formula": "La5AgTi2O7S5", "space_group": "Pnma", "property": "electric field gradients and quadrupole couplings", "method": {"name": "r²SCAN", "program": "dft", "known_error": "In our tests on 74 crystals, 83 quadrupole couplings of various elements lay typically 10% from the measured ones, and within 25% four times in five, though small ones can be far off."}, "notes": ["The gradients are for atoms at rest. Vzz is the tensor's principal value of largest size. A coupling is the size of eQVzz/h, for the isotope's tabulated quadrupole moment Q (Stone, IAEA, INDC(NDS)-0833, 2021). A site's number counts its element's sites in the structure's order.", "The remaining notes are on the crystal's structure and ground state.", "r²SCAN puts Cu's and Ag's filled d levels too high, so such a compound's gap is typically 0.8 to 1.5 eV too narrow, and can close."], "caution": "Some of these results are doubtful; see the notes after them.", "structure": {"cell": {"a": 19.598, "b": 3.969, "c": 18.456}, "sites": [["Ag", "4c", 0.137, 0.25, 0.1528], ["La", "4c", 0.0399, 0.25, 0.8039], ["La", "4c", 0.1822, 0.25, 0.4705], ["La", "4c", 0.309, 0.25, 0.2147], ["La", "4c", 0.3934, 0.25, 0.4978], ["La", "4c", 0.4884, 0.25, 0.1229], ["Ti", "4c", 0.1968, 0.25, 0.886], ["Ti", "4c", 0.3773, 0.25, 0.8314], ["O", "4c", 0.107, 0.25, 0.9229], ["O", "4c", 0.1192, 0.25, 0.3463], ["O", "4c", 0.1708, 0.25, 0.7921], ["O", "4c", 0.2946, 0.25, 0.8936], ["O", "4c", 0.3001, 0.25, 0.401], ["O", "4c", 0.4287, 0.25, 0.2463], ["O", "4c", 0.4691, 0.25, 0.8061], ["S", "4c", 0.0254, 0.25, 0.0894], ["S", "4c", 0.129, 0.25, 0.62], ["S", "4c", 0.2199, 0.25, 0.0415], ["S", "4c", 0.3167, 0.25, 0.7211], ["S", "4c", 0.432, 0.25, 0.9669]], "relaxed_in": "r²SCAN", "starting_structure": "a measured one from the Crystallography Open Database"}, "values": {"sites": {"Ag": {"Vzz_1e21_V_per_m2": -4.33, "asymmetry": 0.89}, "La1": {"Vzz_1e21_V_per_m2": 13.9, "asymmetry": 0.06, "Vzz_axis": "towards a neighbouring O", "isotope": "139La", "quadrupole_coupling_size_MHz": 69.1, "highest_NQR_line_MHz": 14.8}, "La2": {"Vzz_1e21_V_per_m2": 4.44, "asymmetry": 0.68, "Vzz_axis": "at 89° to its shortest bond (to O)", "isotope": "139La", "quadrupole_coupling_size_MHz": 22.1, "highest_NQR_line_MHz": 4.5}, "La3": {"Vzz_1e21_V_per_m2": 12.0, "asymmetry": 0.72, "Vzz_axis": "at 87° to its shortest bond (to O)", "isotope": "139La", "quadrupole_coupling_size_MHz": 60.0, "highest_NQR_line_MHz": 12.2}, "La4": {"Vzz_1e21_V_per_m2": 12.4, "asymmetry": 0.86, "Vzz_axis": "at 66° to its shortest bond (to O)", "isotope": "139La", "quadrupole_coupling_size_MHz": 61.8, "highest_NQR_line_MHz": 12.2}, "La5": {"Vzz_1e21_V_per_m2": 2.29, "asymmetry": 0.21, "Vzz_axis": "at 53° to its shortest bond (to O)", "isotope": "139La", "quadrupole_coupling_size_MHz": 11.4, "highest_NQR_line_MHz": 2.43}, "Ti1": {"Vzz_1e21_V_per_m2": -6.31, "asymmetry": 0.43, "isotope": "49Ti", "quadrupole_coupling_size_MHz": 37.7, "highest_NQR_line_MHz": 7.92}, "Ti2": {"Vzz_1e21_V_per_m2": 6.99, "asymmetry": 0.83, "isotope": "49Ti", "quadrupole_coupling_size_MHz": 41.8, "highest_NQR_line_MHz": 8.29}, "O1": {"Vzz_1e21_V_per_m2": -0.82, "asymmetry": 0.51, "isotope": "17O", "quadrupole_coupling_size_MHz": 0.505, "highest_NQR_line_MHz": 0.145}, "O2": {"Vzz_1e21_V_per_m2": 2.49, "asymmetry": 0.82, "isotope": "17O", "quadrupole_coupling_size_MHz": 1.54, "highest_NQR_line_MHz": 0.42}, "O3": {"Vzz_1e21_V_per_m2": -0.67, "asymmetry": 0.88, "isotope": "17O", "quadrupole_coupling_size_MHz": 0.418, "highest_NQR_line_MHz": 0.113}, "O4": {"Vzz_1e21_V_per_m2": 2.27, "asymmetry": 0.0, "isotope": "17O", "quadrupole_coupling_size_MHz": 1.4, "highest_NQR_line_MHz": 0.421}, "O5": {"Vzz_1e21_V_per_m2": -2.51, "asymmetry": 0.72, "isotope": "17O", "quadrupole_coupling_size_MHz": 1.55, "highest_NQR_line_MHz": 0.429}, "O6": {"Vzz_1e21_V_per_m2": -1.78, "asymmetry": 0.3, "isotope": "17O", "quadrupole_coupling_size_MHz": 1.1, "highest_NQR_line_MHz": 0.325}, "O7": {"Vzz_1e21_V_per_m2": 1.05, "asymmetry": 0.09, "isotope": "17O", "quadrupole_coupling_size_MHz": 0.652, "highest_NQR_line_MHz": 0.195}, "S1": {"Vzz_1e21_V_per_m2": 5.42, "asymmetry": 0.22, "isotope": "33S", "quadrupole_coupling_size_MHz": 9.09, "highest_NQR_line_MHz": 4.58}, "S2": {"Vzz_1e21_V_per_m2": -1.61, "asymmetry": 0.24, "isotope": "33S", "quadrupole_coupling_size_MHz": 2.7, "highest_NQR_line_MHz": 1.36}, "S3": {"Vzz_1e21_V_per_m2": 3.5, "asymmetry": 0.43, "isotope": "33S", "quadrupole_coupling_size_MHz": 5.87, "highest_NQR_line_MHz": 3.03}, "S4": {"Vzz_1e21_V_per_m2": 2.03, "asymmetry": 0.87, "isotope": "33S", "quadrupole_coupling_size_MHz": 3.4, "highest_NQR_line_MHz": 1.9}, "S5": {"Vzz_1e21_V_per_m2": 2.56, "asymmetry": 0.03, "isotope": "33S", "quadrupole_coupling_size_MHz": 4.29, "highest_NQR_line_MHz": 2.15}}}, "ground_state": {"method": "r²SCAN", "program": "dft", "energy_above_hull_meV_per_atom": 0, "magnetic_order": "none"}, "notes_on_the_results": {"notes": ["Where the asymmetry is near 1, Vzz's sign and axis say little."]}, "run_times": {"this_property": ["r²SCAN single point with electric field gradients (80 atoms, 32 k-points): 63 s on 16 vCPUs (AMD EPYC)."]}}